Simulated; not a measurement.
{"step": "Ni(tmeda)Cl2* + AlI3* → Ni(tmeda)Cl* + AlClI3*", "abbreviations": {"tmeda": "tetramethylethylenediamine, C6H16N2"}, "face": "NiAl(100)", "about": "Part of a network of reactions for the thermal atomic layer deposition of NiAl on itself. The slab was cut from the crystal at rev-vdW-DF2's lattice (a = 2.881 Å), and is 8.6 Å thick, with its lowest 57% of atoms held and Al outermost. In rev-vdW-DF2 its surface energy is 26% above that of the lowest face that was tried, (110), at chemical potentials midway between those of the film's equilibria with its two neighbouring solids. In rev-vdW-DF2's tests of this slab with Cl, CO and an adatom, a finer k-mesh than the energies' moved an energy of adsorption by up to 0.02 eV (1.4%), a wider cell (where the site was the same) by 0.007 eV (0.4%), and more held layers by 0.03 eV (1.9%), where the percentages are of those energies' mean size.", "method": "Plane-wave PAW DFT in our DFT code. rev-vdW-DF2 made the structures and vibrations, from starts that learned potentials proposed, and r²SCAN+rVV10, optB88-vdW and RPBE are single points on those structures. optB88-vdW is close kin to rev-vdW-DF2, so their agreement shows little, and RPBE has no dispersion, so it binds large fragments too weakly. A star marks what is adsorbed. Each fragment is alone in its cell on a clean face, where a film that grows is crowded and rough. Energies are electronic, with no zero-point energy unless they say so. The slab is Al72Ni54, with its lowest 72 atoms held, in a cell of 1.49 nm² by 30 Å, with a dipole correction. Its k-mesh is 2×2 shifted for structures and 3×3 shifted for energies, which are extrapolated from a Gaussian smearing of 0.2 eV. Each energy had a search for lower electronic states. rev-vdW-DF2's also tested for a magnet, and the other methods have spin only where it found one. Wavenumbers are with the slab held still, so by the reduced mass the stretch of a bond to one of its atoms is too low, by up to about half where that atom is much the lighter. Reactants and products are each at their lowest found, and apart, from runs that aren't among those timed here. For a metal complex that any cycle doses, a whole silane, H2, O2, O3 and N2O, that is only among the forms in which it lands from the gas. Atoms count as bonded within 1.22 times the sum of their covalent radii plus 0.1 Å, and hollows of different stacking aren't told apart.", "search": "The learned potential PET-MAD began 36 scans and 80 guesses with the bonds half made, and refined the lowest, which it also tried at 24 other places. Another learned potential climbed from 32 copies of the lowest tops. A second search began from a low pose of Ni(tmeda)Cl2* that DFT had relaxed. DFT tried 4 of the lowest paths, and a lower one may exist. Moves between sites and conformers are taken to be faster than the step. One calculator jumped between all these structures, which is the likely cause of any warning on its trajectory's energy.", "known_errors": ["Against 15 barriers of small molecules on Ru, Rh, Ir and NiAl, derived from measurements (three are those of functionals that match molecular beams, one of them RPBE), the mean absolute error was 0.41 eV (46% of the mean size) in rev-vdW-DF2, 0.50 (55%) in r²SCAN+rVV10, 0.35 (39%) in optB88-vdW and 0.16 (18%) in RPBE. On average rev-vdW-DF2 put the 7 from the gas 0.56 eV (77%) too low, the 5 splittings on the surface 0.29 eV (31%) too low and the 3 recombinations 0.28 eV (22%) too high. In rev-vdW-DF2, 29 differences between them of over 0.2 eV (0.87 on average) were 58% off, and 86% had the right sign. So rev-vdW-DF2 missed our pass mark (0.2 eV and 25%, with differences under 50% off and 85% right in sign). RPBE met it. Trends between faces are barely tested. No measured case had a halogen, a precursor or a large ligand, or was on Mo or a silicide.", "In all 26 whole reactions that were checked against tabulated enthalpies (of metal halides, carbonyls and RuO₄), all four methods put the way from the gaseous precursor to the film too far uphill, by a mean 1.6 to 1.9 eV a molecule (47% to 57% of the mean size). Their spread doesn't show this error, and how it's shared among the steps is unknown.", "A random 162 steps were searched again on PET-MAD alone, about three times as hard and from another seed. In rev-vdW-DF2 its top was over 0.1 eV lower (about 14% of a typical barrier) in 24, and that much higher in 11. Only 10 of the lower ones were converged saddles that lead to the products, and those were at most 0.5 eV lower.", "As a test of the program alone, VASP made r²SCAN+rVV10 single points on the same structures for 1099 steps of smaller fragments without spin. Its barriers differed from our DFT code's by a mean 0.004 eV (0.6% of their mean size), and by at most 0.03."], "outcome": "On the lowest proposed path DFT couldn't converge this step's saddle, so the barrier is only an estimate, which may be too high or too low. The top is no stationary point: DFT relaxed it with its reacting coordinates held where PET-MAD's path was highest, and with springs on any other bond within the adsorbate that was about to part. ", "reaction_energy_eV": {"rev-vdW-DF2": -0.38, "r²SCAN+rVV10": -0.36, "optB88-vdW": -0.37, "RPBE": -0.38, "range": "0.02 eV, 5% of their mean size (0.02 eV without RPBE)", "signs": "agree"}, "in_rev-vdW-DF2": {"apart": {"Ni(tmeda)Cl2*": "Ni to 4 Al; N to 1 Al; Cl to 1 Al (×2)", "AlI3*": "Al to 1 Al; I to 1 Al (×3)", "AlClI3*": "Al to 1 Al; Cl to 1 Al; I to 1 Al (×3)", "Ni(tmeda)Cl*": "Ni to 4 Al and 1 Ni; N to 1 Al; Cl to 1 Al"}, "at_the_top": {"bonds_to_the_slab_Å": {"Ni1–Al(s)": [2.38, 2.38, 2.64, 2.64], "Ni1–Ni(s)": [2.78], "Cl26–Al(s)": [2.28], "Cl27–Al(s)": [2.25], "Al28–Al(s)": [2.53], "I30–Al(s)": [2.75], "I31–Al(s)": [2.75]}, "own_bonds_Å": {"Ni1–N6": 2.1, "C2–N6": 1.49, "N6–C7": 1.49, "N6–C11": 1.5, "C11–C14": 1.52, "C14–N17": 1.46, "N17–C18": 1.46, "N17–C22": 1.46, "Ni1–Cl27": 2.5, "Al28–I29": 2.54, "Al28–I30": 2.77, "Al28–I31": 2.76}, "bader_charge_e": -3.52, "bader_charges_e": {"Ni1": -0.68, "C2": 0.29, "N6": -0.92, "C7": 0.28, "C11": 0.28, "C14": 0.32, "N17": -0.95, "C18": 0.33, "C22": 0.33, "Cl26": -0.82, "Cl27": -0.79, "Al28": 0.91, "I29": -0.72, "I30": -0.73, "I31": -0.75}, "work_function_eV": {"clean": 4.24, "with_it": 4.07}, "d_band_centre_of_the_bonded_atoms_when_clean_eV": -1.97, "largest_move_of_a_slab_atom_Å": 0.11, "wavenumbers_cm-1": "59i 19 21 26 37 43 52 57 59 64 67 68 79 85 88 90 96 99 113 132 145 163 172 199 225 230 240 244 246 254 265 275 303 305 324 346 365 394 432 447 467 561 759 800 903 937 975 1006 1028 1030 1067 1082 1086 1120 1136 1148 1183 1216 1246 1274 1288 1336 1368 1387 1392 1397 1409 1416 1424 1426 1427 1435 1440 1443 1444 1452 1454 2736 2815 2823 2901 2910 2913 2930 2942 2965 2982 2987 3013 3024 3038 3053 3083", "structure_Å": "Ni1 0.00 0.00 1.46; C2 -0.34 0.13 4.37; H3 0.72 0.40 4.39; H4 -0.94 1.03 4.21; H5 -0.62 -0.31 5.34; N6 -0.58 -0.85 3.28; C7 0.28 -2.04 3.54; H8 0.05 -2.83 2.81; H9 1.34 -1.76 3.45; H10 0.09 -2.43 4.55; C11 -1.99 -1.34 3.35; H12 -2.10 -1.92 4.29; H13 -2.12 -2.05 2.52; C14 -3.05 -0.25 3.28; H15 -3.93 -0.64 2.71; H16 -2.65 0.59 2.68; N17 -3.46 0.27 4.58; C18 -4.33 -0.66 5.29; H19 -5.28 -0.83 4.75; H20 -3.84 -1.63 5.42; H21 -4.56 -0.26 6.29; C22 -4.13 1.56 4.42; H23 -5.05 1.48 3.80; H24 -4.41 1.96 5.40; H25 -3.45 2.28 3.93; Cl26 -0.49 2.88 2.14; Cl27 2.32 0.40 2.29; Al28 -4.22 6.41 2.52; I29 -2.74 6.45 4.59; I30 -6.09 4.37 2.76; I31 -5.96 8.54 2.74; Ni(s) 0.21 0.22 -1.30; Al(s) 0.15 2.23 0.05; Al(s) 2.22 0.20 0.06; Al(s) -1.86 0.16 -0.02; Al(s) 0.14 -1.86 -0.01; Al(s) -3.81 6.30 0.03; Al(s) -5.93 4.27 0.02; Al(s) -5.92 8.32 -0.01"}}, "notes": ["Whatever has over nine atoms other than H is in a wider cell than the rest. Each energy is taken against its own cell's clean slab.", "Past the top further bonds part, to give Ni(tmeda)Cl* + AlClI2* + I*, so the path doesn't end at the equation's products, and any backward rate follows only from detailed balance."], "run_times": ["a search for a fragment's poses with the learned potential PET-MAD (153 atoms): 1,703 s on 16 vCPUs (AMD EPYC).", "a search for a step's saddles with the learned potential PET-MAD, 2 runs (157 atoms): 5,559 to 5,671 s each on 16 vCPUs (AMD EPYC, Intel Xeon).", "rev-vdW-DF2 search for a saddle and its ends in our DFT code, with the learned potential PET-MAD choosing the steps, 2 runs (157 atoms): 8,398 to 9,016 s each on 16 vCPUs (Intel Xeon).", "rev-vdW-DF2 relaxation of a slab in our DFT code (126 atoms): 69 s on 16 vCPUs (Intel Xeon).", "rev-vdW-DF2 single point on a slab in our DFT code, with a search for lower electronic states, 3 runs (126 to 157 atoms): 56 to 3,162 s each on 16 vCPUs (Intel Xeon).", "r²SCAN+rVV10 single point on a slab in our DFT code, with a search for lower electronic states, 2 runs (126 to 157 atoms): 351 to 489 s each on 16 vCPUs (AMD EPYC, Intel Xeon).", "optB88-vdW single point on a slab in our DFT code, with a search for lower electronic states, 2 runs (126 to 157 atoms): 163 to 435 s each on 16 vCPUs (AMD EPYC, Intel Xeon).", "RPBE single point on a slab in our DFT code, with a search for lower electronic states, 2 runs (126 to 157 atoms): 76 to 260 s each on 16 vCPUs (AMD EPYC, Intel Xeon).", "searches for saddles and their ends with a learned potential, and not DFT (157 atoms): 33 s on one shared H100.", "rev-vdW-DF2 force constants of an adsorbate by finite differences in our DFT code, 6 runs (157 atoms): 736 to 2,032 s each on 16 vCPUs (AMD EPYC, Intel Xeon)."]}